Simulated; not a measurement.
{"formula": "VOF2", "space_group": "P1", "property": "band gap and magnetic moments under pressure", "method": {"name": "r²SCAN+U (U = 1 eV on V), from cells of slightly less and more volume with the shape and atoms relaxed, at 0 K", "program": "dft", "known_error": "In our tests of r²SCAN on nine mostly stiff crystals without moments, the gap's dE/d ln V was on average 1.0 eV from the measured one and its dE/dP 7 meV per GPa, though a soft crystal's error per GPa can be many times that, and those tests say nothing of a magnet's slopes."}, "notes": ["The remaining notes are on the crystal's structure and ground state.", "In our tests on five chlorides and bromides, the gap in r²SCAN with a U was up to 1.5 eV too narrow. We have tested no fluoride, whose gap may be several eV too narrow.", "r²SCAN+U can choose the wrong magnetic order, or give one to a crystal that really has none."], "caution": "Some of these results are doubtful; see the notes after them.", "values": {"gap_slope_with_pressure_meV_per_GPa": -42.0, "gap_slope_with_log_volume_eV": 1.02, "least_direct_gap_slope_with_log_volume_eV": 0.95, "log_moment_slope_with_log_volume": 0.03, "hydrostatic_bulk_modulus_GPa": 24.3}, "structure": {"cell": {"a": 5.116, "b": 5.136, "c": 13.096, "alpha": 90.02, "beta": 89.56, "gamma": 60.37}, "sites": [["V", "1a", 0, 0, 0], ["V", "1a", 0.0131, 0.9737, 0.5094], ["V", "1a", 0.3789, 0.2572, 0.3376], ["V", "1a", 0.4001, 0.3193, 0.8338], ["V", "1a", 0.6898, 0.6254, 0.1654], ["V", "1a", 0.7045, 0.6499, 0.6717], ["O", "1a", 0.283, 0.0785, 0.4193], ["O", "1a", 0.592, 0.9988, 0.2552], ["O", "1a", 0.602, 0.3979, 0.7552], ["O", "1a", 0.7159, 0.0682, 0.9249], ["O", "1a", 0.782, 0.3332, 0.0911], ["O", "1a", 0.8016, 0.9065, 0.5878], ["F", "1a", 0.0181, 0.411, 0.2618], ["F", "1a", 0.0208, 0.5832, 0.7629], ["F", "1a", 0.1122, 0.6591, 0.4164], ["F", "1a", 0.1281, 0.2372, 0.9233], ["F", "1a", 0.3033, 0.6461, 0.9278], ["F", "1a", 0.3565, 0.9147, 0.0889], ["F", "1a", 0.3838, 0.7185, 0.582], ["F", "1a", 0.4299, 0.5763, 0.2574], ["F", "1a", 0.43, 0.9828, 0.7556], ["F", "1a", 0.6921, 0.2496, 0.4184], ["F", "1a", 0.9575, 0.7372, 0.0941], ["F", "1a", 0.9737, 0.3196, 0.5882]], "relaxed_in": "r²SCAN+U (U = 1 eV on V)", "starting_structure": "a calculated one from the Materials Project"}, "ground_state": {"method": "r²SCAN+U", "program": "dft", "energy_above_hull_meV_per_atom": 26, "band_gap_eV": 1.31, "magnetic_order": "ferromagnetic", "kind_of_order_is_decided_in_this_method": false}, "notes_on_the_results": {"notes": ["With 2% less and more volume (steps of 0.02 in ln V), and the shape and atoms relaxed, in the same magnetic order, the pressure changes by +0.51 and −0.46 GPa, which is a bulk modulus of 24.3 GPa. Each 1% of volume changes a by 0.52%, b by 0.51% and c by −0.01%, and the angles too.", "The r²SCAN+U gap changes by −21 meV when squeezed and by +19 meV when stretched, so dE/d ln V is 1.02 eV and dE/dP is −42.0 meV per GPa.", "The least direct gap changes by −20 meV when squeezed and by +18 meV when stretched, so its dE/d ln V is 0.95 eV and its dE/dP is −39.0 meV per GPa.", "The integral of the spin density's size, which is 0.32 μB per atom, changes by −0.06% when squeezed and by +0.06% when stretched, so d ln m/d ln V is 0.03. The net moment doesn't change.", "A slope of under 1 eV in the volume is within the method's error, so even its sign is unsure.", "The remaining notes are on the crystal's structure and ground state.", "The crystal lies 26 meV per atom above another structure of this formula, one from our own calculations in space group Cc.", "The magnetic order is undecided, since the lowest states are too close to rank with confidence."]}, "run_times": {"this_property": ["r²SCAN+U relaxation in a fixed cell, 9 runs (24 atoms, 140 k-points, spin-polarised): from 94 s (4 steps) to 6.2 min (6 steps) on 16 vCPUs, summing to 30 min.", "r²SCAN+U single point with band energies, 3 runs (24 atoms, 140 k-points, spin-polarised): from 59 s to 70 s (both of those: bands at 57 k-points) on 16 vCPUs (AMD EPYC), summing to 3.3 min.", "Together these used 8.8 vCPU-hours."]}}